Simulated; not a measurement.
{"formula": "RbCaBr2F", "space_group": "P4/mmm", "property": "band gap", "method": {"name": "HSE06, without phonons or spin–orbit coupling, but for the values that name the coupling", "program": "dft"}, "values": {"band_gap_eV": 5.85, "gap_type": "direct", "valence_top_at": "Γ", "conduction_bottom_at": "Γ", "least_direct_gap_eV": 5.85, "band_gap_with_spin_orbit_eV": 5.82}, "structure": {"cell": {"a": 5.777, "c": 4.317}, "sites": [["Rb", "1a", 0, 0, 0], ["Ca", "1d", 0.5, 0.5, 0.5], ["Br", "2e", 0, 0.5, 0.5], ["F", "1c", 0.5, 0.5, 0]], "relaxed_in": "r²SCAN+rVV10", "starting_structure": "a calculated one from the Alexandria database"}, "ground_state": {"method": "r²SCAN+rVV10", "program": "dft", "energy_above_hull_meV_per_atom": 73, "band_gap_eV": 5.26, "magnetic_order": "none"}, "notes_on_the_results": {"notes": ["The valence bands are as high at A, to within 0.01 eV.", "The gap with spin–orbit coupling is HSE06's, less the 0.03 eV that the coupling takes from the gap in r²SCAN on this structure."], "on_the_method": {"known_error": "In our tests on ten ionic halides to which it gave 4 to 6 eV, HSE06 was 1.1 to 2.6 eV narrower than the measured band gap."}}, "run_times": {"this_property": ["HSE06 single point with band energies (5 atoms, 54 k-points, bands at 3 k-points): 8 s on 16 vCPUs (Intel Xeon).", "r²SCAN single point, 2 runs (5 atoms): 4 s (72 k-points) and 6 s (250 k-points) on 4 vCPUs (Intel Xeon).", "r²SCAN single point with band energies, 2 runs (5 atoms, 72 k-points): 7 s (bands at 3 k-points) and 11 s (bands at 66 k-points) on 4 vCPUs (Intel Xeon).", "r²SCAN+SOC single point with band energies (5 atoms, 72 k-points, with a search for the band edges over many further k-points): 4 s on 16 vCPUs (Intel Xeon).", "Together these used 5.1 vCPU-minutes.", "Of these, the runs added for a study of the band edges with spin–orbit coupling (methods run: r²SCAN, r²SCAN+SOC) used 2.9 vCPU-minutes.", "A calculation may also rest on runs that weren't added for it."]}}